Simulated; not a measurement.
{"formula": "Sr2RuO4", "space_group": "I4/mmm", "property": "relaxed structure and ground state", "method": {"name": "revPBE", "program": "dft", "in_general": "The crystal is relaxed with density functional theory in a plane-wave PAW code, using revPBE, a GGA functional, with spin. DFT starts from a learned potential's guess (PET-MAD or PET-OMat) where that lies near the starting structure, and from the starting structure too where the guess goes far. A few collinear magnetic orders are tried wherever a moment survives, and the relaxation keeps the starting symmetry unless such an order lowers it. All this is at 0 K, for perfectly ordered crystals, without zero-point energy, spin–orbit coupling, a Hubbard U or long-range dispersion forces.", "caveats": ["The ground state's runs didn't search the filling of the open d or f shell, so a state of lower energy, perhaps with a gap, may have been missed."]}, "structure": {"cell": {"a": 3.915, "c": 12.973}, "sites": [["Sr", "4e", 0, 0, 0.3526], ["Ru", "2a", 0, 0, 0], ["O", "4c", 0, 0.5, 0], ["O", "4e", 0, 0, 0.1621]], "relaxed_in": "revPBE", "starting_structure": "a measured one from the Crystallography Open Database", "before_relaxation": {"space_group": "I4/mmm", "cell": {"a": 3.871, "c": 12.702}, "sites": [["Sr", "4e", 0, 0, 0.3538], ["Ru", "2a", 0, 0, 0], ["O", "4c", 0, 0.5, 0], ["O", "4e", 0, 0, 0.163]]}}, "values": {"volume_Å3_per_atom": 14.2, "density_g_per_cm3": 5.68, "formation_energy_eV_per_atom": -1.926, "band_gap_eV": 0.0, "magnetic_order": "antiferromagnetic", "net_spin_moment_μB_per_formula_unit": 0.0, "largest_atomic_spin_moment_μB": 0.61}, "measured": ["Measured at an unlisted temperature: a = 3.871 Å and c = 12.702 Å (Miwa et al., Journal of the European Ceramic Society, 2007; COD 1542588). The relaxed volume is 4.5% larger. In the measured cell, the relaxed fractional coordinates put every atom within 0.02 Å of its measured place."], "notes_on_the_results": {"notes": ["Relaxed Sr₂RuO₄: space group I4/mmm, 7 atoms in the primitive cell, 14.20 Å³ per atom, 5.68 g/cm³", "Neighbours: Sr has 9 O (1 at 2.47, 4 at 2.74 and 4 at 2.77 Å). Ru has 6 O (4 at 1.96 and 2 at 2.10 Å) [RuO₆ octahedron]. O1 has 2 Ru at 1.96 Å (180° apart) and 4 Sr at 2.74 Å. O2 has 1 Ru at 2.10 Å and 5 Sr (1 at 2.47 and 4 at 2.77 Å). The shortest Sr–Ru distance is 3.36 Å, Sr–Sr 3.83 Å and Ru–Ru 3.91 Å.", "Formation energy: −1.926 eV per atom, from fcc Sr (space group Fm-3m, ferromagnetic in revPBE, unlike the real metal), hcp Ru (space group P6_3/mmc) and O₂ molecules.", "Magnetism: antiferromagnetic, with no net moment. Spins are opposed in 3/4 of the Ru–Ru pairs at 3.91 Å and in half at 5.54 Å. The pairs that O bridges at over 140° are Ru–O–Ru at 3.91 Å (180°), 3/4 opposed. The moments within atomic spheres, whose radii are about 0.4 of each atom's shortest bond and so grow with it, are Ru ±0.61; O1 ±0.17 and 0.00 μB.", "This is the lowest state found from ten collinear starts. On the structure relaxed from parallel spins, rougher runs with fewer k-points give the states these energies in meV per Ru, by the share of Ru–Ru pairs that are opposed: this order (3/4 at 3.90 Å and half at 7.07 Å), −1.2; parallel (0.2 μB on Ru), 0; none at 3.90 Å and all at 7.07 Å (0.4 μB on Ru), +0.2; no moments, +9.5; all at 3.90 Å and half at 7.07 Å (0.2 μB on Ru), +17.9. With each relaxed and with the full k-points, this state lies 18.3 meV per Ru below parallel spins.", "This order strains the crystal by up to 0.9%, which is averaged out in the structure above. Before that averaging, Ru has 6 O at 1.94 to 2.10 Å.", "Band gap (revPBE): none, so it is a metal. The density of states at the Fermi level, averaged over about 0.1 eV, is 0.37 per eV per atom."]}, "run_times": {"this_calculation": ["revPBE single point, 18 runs: from 2 s (7 atoms, 243 k-points, light settings) to 75 s (14 atoms, 64 k-points, spin-polarised, light settings) on 4 vCPUs (Intel Xeon), summing to 6.2 min.", "revPBE single point, 5 runs (spin-polarised): from 11 s (14 atoms, 800 k-points) to 80 s (28 atoms, 400 k-points) on 16 vCPUs, summing to 3.5 min.", "revPBE relaxation (7 atoms, 400 k-points, spin-polarised, 6 steps): 74 s on 4 vCPUs (Intel Xeon).", "revPBE relaxation, 4 runs (spin-polarised): from 30 s (7 atoms, 972 k-points, 7 steps) to 3.2 min (14 atoms, 800 k-points, 6 steps) on 16 vCPUs, summing to 7.3 min.", "revPBE single point with band energies (28 atoms, 400 k-points, bands at 364 k-points, spin-polarised): 3.5 min on 16 vCPUs (AMD EPYC).", "Together these used 4.3 vCPU-hours."]}}